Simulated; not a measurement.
{"material": "amorphous SiO₂/largely crystalline HfO₂ with an oxide layer of 75% La and 25% Li", "family": "dipole layers between amorphous silica and largely crystalline hafnia", "design": {"dopant": "La", "codopant": "Li", "share": 25}, "added_cations_1e14_per_cm2": {"La": 5.44, "Li": 1.81}, "method": "Learned potentials made this structure. NEP89 quenched the two films, and PET-MAD relaxed them, and then, with every mass set to 25 u, melted the middle of the stack at 5000 K, held it at 3200 K for 4.5 ps, cooled it to 1400 K in 9 ps and then to 100 K, and relaxed it. r²SCAN at 500 eV (PAW, Γ point, dipole correction) then relaxed it for up to 12 steps, towards 0.12 eV/Å. Atoms tagged 0 stayed where the potentials put them, and those tagged 2 moved as one body. The undoped stacks' and crystalline oxides' values were calculated beforehand in the DFT code, with the same PAW files. A threshold shift is the vacuum step of a blank, which is the same stack with a layer of HfO₂, less this stack's.", "check_against_measurements": "This method missed its check: for six elements, differences between mean shifts were 0.32 V off, where 0.25 was allowed and predicting no change gives 0.44. That supports a large change's direction, and not its size. The other quantities are unchecked. No measured shift was compared for Li.", "limits": "There is no silicon channel, gate metal or fixed charge, and the layer was put at the interface by hand. The potentials have no explicit long-range electrostatics. PET-MAD's energies favour large dipoles more than r²SCAN's do, so it probably exaggerates differences between layers. The slab's free faces can set its gap. The melt's height is fixed by an assumed volume for each oxide, which the added thickness mostly repeats.", "note": "This is one small glass. Its step scatters from glass to glass by 0.6 to 1.2 V, depending on the layer, so only the mean of many is a prediction. A state's shares are as the DFT code divides it among the atoms, and another division would give other shares.", "zero_of_the_shifts": "The blank only adds HfO₂ to HfO₂, which should shift nothing, yet its vacuum step lies 0.26 ± 0.05 V from that of the stack with no layer, for an unknown cause. So the zero of these shifts is unsure by about that much, and those from the blank were mostly more negative than the measured ones.", "threshold_shift_of_all_cells_V": {"mean": -0.738, "standard_error": 0.068, "cells": 127, "mean_from_the_stack_with_no_layer": -0.471}, "r2SCAN": {"vacuum_step_hafnia_less_silica_eV": -2.34, "slab_gap_eV": 3.534, "highest_filled_state_shares": {"O": 0.92, "Si": 0.03, "Hf": 0.01, "La": 0.05, "Li": 0.0}, "lowest_empty_state_shares": {"O": 0.41, "Si": 0.0, "Hf": 0.59, "La": 0.01, "Li": 0.0}, "threshold_shift_V": -0.045, "largest_force_left_eV_per_angstrom": 0.101, "dopants": {"La": {"effective_coordination_number": 5.4, "oxygen_bond_angstrom": 2.422, "share_of_its_oxygens_on_Si": 0.61, "share_of_its_oxygens_on_Hf": 0.57}, "Li": {"effective_coordination_number": 2.75, "oxygen_bond_angstrom": 1.906, "share_of_its_oxygens_on_Si": 0.5, "share_of_its_oxygens_on_Hf": 0.5}}, "Si_O_Si_bridges": 40, "oxygens_on_one_Si": 16, "O_O_bonds": 0}, "structure_from_the_learned_potentials": {"cell_angstrom": [10.5, 10.5, 29.0], "elements": "O Si Si Si O O O Si O O O Si Si O Si O Si Si Si O Si O O Si O O O Si Si O O O O O Si O O Si O O Si O O O O Si O O Si O O O O Si O Si O O O Si Si O O Si O O O O O O O O Hf O O Hf O O O O Hf O O Hf Hf O Hf O O O Hf O Hf O O O O O Hf O Hf O O O Hf O O Hf O O Hf Hf O O Hf O O O O Hf Hf O O O O Hf O Hf O O Hf O O O Hf O O O Hf O Hf O O Hf O La O O La Li La O O O O O La O O La Li La", "tags": "111000111110010001101110010110011100010110000011001010110000011100100001212122111212211222111112212121112212111121222211221111222212112222221121111111111111111111", "positions_angstrom": [[5.868, 0.811, 13.043], [4.428, 3.701, 11.472], [6.31, 7.432, 9.242], [1.159, 3.825, 5.955], [6.919, 7.622, 5.971], [6.469, 1.469, 6.192], [10.117, 4.058, 9.788], [10.303, 4.673, 11.262], [1.281, 7.097, 18.089], [7.718, 9.968, 10.915], [4.9, 8.103, 9.928], [8.874, 3.632, 6.281], [10.361, 4.846, 8.456], [4.194, 10.125, 11.357], [3.841, 4.795, 5.759], [1.033, 4.197, 7.542], [7.846, 0.888, 6.87], [7.51, 0.793, 10.064], [3.774, 9.305, 10.05], [4.77, 3.497, 5.36], [6.584, 4.111, 13.53], [0.403, 0.681, 10.632], [9.35, 9.676, 15.341], [8.081, 8.376, 6.855], [1.217, 0.791, 8.192], [7.906, 3.323, 14.07], [1.856, 8.238, 7.373], [9.28, 0.191, 16.574], [0.922, 10.209, 9.44], [8.982, 2.022, 6.574], [10.392, 9.069, 8.824], [5.947, 3.691, 12.071], [8.912, 5.313, 11.765], [6.857, 5.729, 13.254], [2.26, 1.358, 7.089], [3.602, 4.779, 7.358], [3.718, 9.927, 8.582], [9.93, 1.672, 11.507], [2.317, 4.683, 5.167], [8.57, 1.923, 10.674], [5.093, 0.962, 11.683], [7.567, 8.204, 8.414], [1.594, 2.268, 5.94], [10.159, 4.002, 5.329], [4.715, 6.122, 5.437], [6.066, 3.047, 6.243], [3.536, 4.696, 12.349], [5.968, 1.326, 10.342], [0.318, 7.854, 7.848], [0.245, 6.421, 8.622], [2.101, 9.202, 10.21], [8.157, 9.908, 6.313], [2.229, 7.184, 14.909], [4.162, 3.597, 8.3], [0.138, 3.175, 11.959], [7.767, 6.46, 12.043], [7.372, 3.883, 5.719], [3.384, 2.216, 7.901], [7.768, 0.681, 8.455], [3.17, 9.232, 7.206], [5.41, 7.195, 6.447], [4.203, 3.979, 9.876], [6.984, 6.719, 10.576], [1.004, 6.131, 15.182], [5.585, 6.609, 7.962], [2.811, 0.039, 6.313], [3.912, 2.153, 11.776], [9.612, 7.793, 6.727], [8.996, 4.578, 7.603], [4.389, 8.449, 6.515], [5.712, 3.369, 7.815], [8.302, 7.726, 12.861], [4.182, 10.488, 23.405], [9.603, 5.448, 19.739], [5.654, 10.489, 22.02], [4.025, 0.1, 19.779], [2.889, 8.746, 23.777], [8.174, 6.988, 21.825], [0.715, 5.433, 13.754], [2.9, 3.065, 17.648], [0.624, 10.481, 19.467], [8.178, 3.488, 21.827], [8.023, 10.264, 17.571], [4.182, 3.489, 23.407], [6.766, 5.242, 22.311], [6.314, 1.337, 16.108], [7.336, 3.12, 16.274], [5.649, 6.99, 22.018], [0.083, 1.738, 23.828], [0.082, 8.74, 23.83], [2.487, 3.365, 19.491], [5.724, 10.445, 18.769], [6.02, 3.436, 19.363], [1.536, 1.729, 20.216], [1.824, 5.192, 20.233], [2.929, 10.49, 21.819], [5.33, 8.738, 23.833], [1.499, 8.761, 20.274], [9.434, 3.488, 23.408], [2.544, 10.394, 18.558], [1.516, 5.243, 22.306], [3.947, 10.168, 16.193], [0.994, 5.718, 11.173], [4.176, 8.438, 19.761], [1.519, 1.741, 22.304], [0.398, 6.992, 22.015], [7.068, 8.49, 20.137], [6.769, 1.739, 22.313], [9.471, 1.281, 19.689], [6.891, 1.763, 20.263], [5.87, 9.904, 16.643], [8.884, 7.349, 19.87], [5.654, 3.49, 22.021], [6.534, 5.326, 20.089], [1.518, 8.741, 22.303], [0.403, 10.491, 22.014], [0.08, 5.24, 23.83], [5.327, 5.24, 23.833], [7.935, 3.314, 18.499], [9.379, 3.329, 19.788], [9.432, 6.99, 23.407], [8.18, 10.483, 21.827], [1.941, 2.36, 14.753], [4.077, 5.912, 18.96], [8.773, 4.707, 16.356], [7.762, 0.009, 19.57], [2.927, 3.491, 21.823], [9.437, 10.487, 23.407], [8.14, 5.242, 23.781], [8.143, 1.741, 23.782], [10.172, 5.583, 17.614], [2.887, 5.245, 23.777], [0.19, 10.476, 17.451], [5.689, 3.565, 17.465], [6.767, 8.74, 22.311], [2.922, 6.999, 21.821], [0.401, 3.492, 22.015], [2.89, 1.742, 23.776], [4.179, 6.991, 23.406], [5.33, 1.739, 23.833], [2.529, 7.008, 19.644], [4.28, 2.242, 19.778], [8.14, 8.739, 23.783], [5.613, 7.149, 19.155], [6.65, 9.032, 15.055], [7.954, 7.281, 15.556], [5.709, 3.903, 14.89], [9.506, 9.22, 19.745], [4.043, 2.3, 15.836], [2.38, 2.354, 12.916], [10.29, 3.128, 14.467], [10.3, 6.984, 15.872], [8.623, 7.023, 17.967], [9.102, 1.787, 16.2], [5.968, 7.868, 17.392], [0.382, 3.635, 18.512], [2.408, 6.561, 12.51], [1.105, 4.886, 16.234], [9.765, 1.104, 12.991], [1.951, 9.018, 16.511], [1.311, 3.177, 16.897], [7.877, 10.097, 13.25]]}, "structure_after_r2SCAN": {"cell_angstrom": [10.5, 10.5, 29.0], "elements": "O Si Si Si O O O Si O O O Si Si O Si O Si Si Si O Si O O Si O O O Si Si O O O O O Si O O Si O O Si O O O O Si O O Si O O O O Si O Si O O O Si Si O O Si O O O O O O O O Hf O O Hf O O O O Hf O O Hf Hf O Hf O O O Hf O Hf O O O O O Hf O Hf O O O Hf O O Hf O O Hf Hf O O Hf O O O O Hf Hf O O O O Hf O Hf O O Hf O O O Hf O O O Hf O Hf O O Hf O La O O La Li La O O O O O La O O La Li La", "tags": "111000111110010001101110010110011100010110000011001010110000011100100001212122111212211222111112212121112212111121222211221111222212112222221121111111111111111111", "positions_angstrom": [[5.741, 0.862, 12.998], [4.333, 3.679, 11.423], [6.31, 7.424, 9.225], [1.159, 3.825, 5.955], [6.919, 7.622, 5.971], [6.469, 1.469, 6.192], [10.107, 4.014, 9.764], [10.312, 4.604, 11.247], [0.966, 6.891, 17.895], [7.559, 9.933, 10.862], [4.907, 8.097, 9.924], [8.874, 3.632, 6.281], [10.361, 4.846, 8.456], [4.147, 10.113, 11.329], [3.841, 4.795, 5.759], [1.033, 4.197, 7.542], [7.846, 0.888, 6.87], [7.421, 0.782, 10.034], [3.76, 9.275, 10.031], [4.77, 3.497, 5.36], [6.487, 3.979, 13.408], [0.38, 0.649, 10.61], [9.162, 9.449, 15.189], [8.081, 8.376, 6.855], [1.217, 0.791, 8.192], [7.743, 3.099, 13.916], [1.856, 8.238, 7.373], [9.004, -0.033, 16.411], [0.922, 10.198, 9.42], [8.982, 2.022, 6.574], [10.392, 9.069, 8.824], [5.87, 3.634, 11.938], [8.92, 5.274, 11.711], [6.843, 5.589, 13.18], [2.26, 1.358, 7.089], [3.602, 4.779, 7.358], [3.718, 9.927, 8.582], [9.869, 1.595, 11.466], [2.317, 4.683, 5.167], [8.495, 1.873, 10.673], [4.992, 0.979, 11.62], [7.567, 8.204, 8.414], [1.594, 2.268, 5.94], [10.159, 4.002, 5.329], [4.715, 6.122, 5.437], [6.066, 3.047, 6.243], [3.483, 4.649, 12.356], [5.879, 1.331, 10.283], [0.318, 7.854, 7.848], [0.245, 6.421, 8.622], [2.089, 9.176, 10.183], [8.157, 9.908, 6.313], [1.995, 7.024, 14.795], [4.162, 3.597, 8.3], [0.104, 3.078, 11.919], [7.733, 6.368, 11.973], [7.372, 3.883, 5.719], [3.384, 2.216, 7.901], [7.768, 0.681, 8.455], [3.17, 9.232, 7.206], [5.41, 7.195, 6.447], [4.134, 4.014, 9.853], [6.947, 6.636, 10.528], [0.783, 5.939, 15.006], [5.585, 6.609, 7.962], [2.811, 0.039, 6.313], [3.782, 2.142, 11.69], [9.612, 7.793, 6.727], [8.996, 4.578, 7.603], [4.389, 8.449, 6.515], [5.712, 3.369, 7.815], [8.168, 7.66, 12.806], [3.844, 10.23, 23.187], [9.294, 5.194, 19.53], [5.316, 10.231, 21.802], [3.728, -0.145, 19.579], [2.552, 8.488, 23.559], [7.836, 6.729, 21.608], [0.574, 5.249, 13.57], [2.66, 2.8, 17.465], [0.308, 10.222, 19.292], [7.84, 3.23, 21.609], [7.738, 10.019, 17.373], [3.844, 3.231, 23.19], [6.428, 4.983, 22.094], [6.053, 1.135, 15.957], [7.103, 2.905, 16.118], [5.311, 6.732, 21.8], [-0.255, 1.48, 23.61], [-0.255, 8.482, 23.612], [2.178, 3.114, 19.276], [5.411, 10.202, 18.553], [5.722, 3.186, 19.157], [1.201, 1.493, 20.009], [1.507, 4.949, 20.017], [2.591, 10.232, 21.601], [4.992, 8.479, 23.615], [1.184, 8.501, 20.073], [9.096, 3.23, 23.19], [2.238, 10.141, 18.378], [1.178, 4.985, 22.088], [3.66, 9.984, 15.956], [1.032, 5.61, 11.072], [3.874, 8.191, 19.566], [1.181, 1.483, 22.087], [0.06, 6.734, 21.797], [6.735, 8.231, 19.917], [6.431, 1.481, 22.095], [9.153, 1.019, 19.511], [6.562, 1.491, 20.054], [5.572, 9.708, 16.428], [8.553, 7.088, 19.645], [5.316, 3.232, 21.803], [6.215, 5.089, 19.876], [1.18, 8.483, 22.086], [0.065, 10.232, 21.796], [-0.257, 4.982, 23.613], [4.99, 4.982, 23.616], [7.649, 3.042, 18.318], [9.114, 3.069, 19.578], [9.094, 6.731, 23.19], [7.842, 10.225, 21.609], [1.759, 2.235, 14.576], [3.756, 5.679, 18.705], [8.553, 4.452, 16.184], [7.444, -0.247, 19.358], [2.589, 3.233, 21.606], [9.099, 10.229, 23.189], [7.802, 4.983, 23.563], [7.805, 1.483, 23.564], [9.909, 5.362, 17.419], [2.549, 4.987, 23.559], [-0.109, 10.283, 17.304], [5.42, 3.366, 17.277], [6.43, 8.481, 22.093], [2.584, 6.74, 21.604], [0.064, 3.233, 21.797], [2.552, 1.484, 23.558], [3.841, 6.733, 23.188], [4.993, 1.481, 23.616], [2.22, 6.761, 19.422], [3.973, 1.995, 19.601], [7.802, 8.48, 23.566], [5.287, 6.912, 18.905], [6.402, 8.884, 14.85], [7.696, 7.094, 15.327], [5.568, 3.805, 14.739], [9.191, 8.951, 19.546], [3.837, 2.168, 15.587], [2.151, 2.518, 12.716], [10.088, 2.979, 14.375], [10.03, 6.741, 15.654], [8.34, 6.786, 17.745], [8.823, 1.544, 16.02], [5.657, 7.659, 17.164], [0.097, 3.379, 18.289], [2.353, 6.546, 12.432], [0.89, 4.702, 16.067], [9.676, 0.989, 12.93], [1.637, 8.904, 16.273], [1.111, 2.972, 16.695], [7.714, 10.05, 13.175]]}, "run_times": ["melt and quench of 2 cells with the learned potential PET-MAD, 64 runs (162 atoms): 2,010 to 5,324 s each on 4 vCPUs (AMD EPYC, Intel Xeon).", "r²SCAN relaxation, 127 runs (162 atoms): 122 to 1,111 s each on 16 vCPUs (AMD EPYC, Intel Xeon).", "HSE06 single point, 4 runs (162 atoms): 418 to 564 s each on 16 vCPUs (AMD EPYC)."]}